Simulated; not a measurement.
{"material": "amorphous SiO₂/largely crystalline HfO₂ with an oxide layer of 75% Lu and 25% Al", "family": "dipole layers between amorphous silica and largely crystalline hafnia", "design": {"dopant": "Al", "codopant": "Lu", "share": 75}, "added_cations_1e14_per_cm2": {"Al": 1.81, "Lu": 5.44}, "method": "Learned potentials made this structure. NEP89 quenched the two films, and PET-MAD relaxed them, and then, with every mass set to 25 u, melted the middle of the stack at 5000 K, held it at 3200 K for 4.5 ps, cooled it to 1400 K in 9 ps and then to 100 K, and relaxed it. r²SCAN at 500 eV (PAW, Γ point, dipole correction) then relaxed it for up to 12 steps, towards 0.12 eV/Å. Atoms tagged 0 stayed where the potentials put them, and those tagged 2 moved as one body. The undoped stacks' and crystalline oxides' values were calculated beforehand in the DFT code, with the same PAW files. A threshold shift is the vacuum step of a blank, which is the same stack with a layer of HfO₂, less this stack's.", "check_against_measurements": "This method missed its check: for six elements, differences between mean shifts were 0.32 V off, where 0.25 was allowed and predicting no change gives 0.44. That supports a large change's direction, and not its size. The other quantities are unchecked. Measured with Al alone, in other stacks: +40 mV for each 10¹⁴/cm² (Suarez-Segovia et al., IEEE Electron Device Letters), and +0.12 V for 0.56 nm of its oxide (Zheng et al., IEEE Transactions on Electron Devices, 2022). No measured shift was compared for Lu.", "limits": "There is no silicon channel, gate metal or fixed charge, and the layer was put at the interface by hand. The potentials have no explicit long-range electrostatics. PET-MAD's energies favour large dipoles more than r²SCAN's do, so it probably exaggerates differences between layers. The slab's free faces can set its gap. The melt's height is fixed by an assumed volume for each oxide, which the added thickness mostly repeats.", "note": "This is one small glass. Its step scatters from glass to glass by 0.6 to 1.2 V, depending on the layer, so only the mean of many is a prediction. A state's shares are as the DFT code divides it among the atoms, and another division would give other shares.", "zero_of_the_shifts": "The blank only adds HfO₂ to HfO₂, which should shift nothing, yet its vacuum step lies 0.26 ± 0.05 V from that of the stack with no layer, for an unknown cause. So the zero of these shifts is unsure by about that much, and those from the blank were mostly more negative than the measured ones. This layer's mean shift is negative from the blank and positive from the stack with no layer, so the calculation doesn't show which way it moves a threshold.", "threshold_shift_of_all_cells_V": {"mean": -0.116, "standard_error": 0.075, "cells": 128, "mean_from_the_stack_with_no_layer": 0.149}, "r2SCAN": {"vacuum_step_hafnia_less_silica_eV": -2.886, "slab_gap_eV": 3.368, "highest_filled_state_shares": {"O": 0.88, "Si": 0.02, "Hf": 0.0, "Al": 0.01, "Lu": 0.09}, "lowest_empty_state_shares": {"O": 0.39, "Si": 0.0, "Hf": 0.61, "Al": 0.0, "Lu": 0.0}, "threshold_shift_V": 1.029, "largest_force_left_eV_per_angstrom": 0.117, "dopants": {"Al": {"effective_coordination_number": 3.96, "oxygen_bond_angstrom": 1.762, "share_of_its_oxygens_on_Si": 0.43, "share_of_its_oxygens_on_Hf": 0.29}, "Lu": {"effective_coordination_number": 5.39, "oxygen_bond_angstrom": 2.226, "share_of_its_oxygens_on_Si": 0.38, "share_of_its_oxygens_on_Hf": 0.58}}, "Si_O_Si_bridges": 42, "oxygens_on_one_Si": 12, "O_O_bonds": 0}, "structure_from_the_learned_potentials": {"cell_angstrom": [10.5, 10.5, 29.0], "elements": "O O Si O Si O O O O O Si Si O O O O O O O Si O O Si O O O O O Si O O O O Si O Si O Si O O Si O O O Si O O O Si O Si Si Si Si Si O O O O O O O O O Si Si Si Si O Si O Si Hf O O O Hf Hf O O O O O O Hf Hf O O O O O O O O O O O O O O O Hf Hf O O Hf Hf O O Hf Hf O O O Hf O O Hf Hf Hf O Hf O O O O O Hf O O Hf Hf O Hf O O O O Hf Hf O O Hf Hf O O O O Al Lu Al O Lu O O O Lu Lu O Lu O O O Lu", "tags": "00010011011110000011101100110101000001010110010010111111110011111000000011221221212122212111122122222211211112222122112211212112221121111212111211111111111111111111", "positions_angstrom": [[3.497, 2.172, 6.287], [4.709, 10.22, 8.614], [0.591, 2.062, 8.649], [7.426, 2.587, 9.306], [2.102, 1.363, 6.297], [1.678, 7.81, 5.189], [0.796, 1.933, 10.238], [6.508, 2.609, 12.879], [9.574, 1.588, 8.305], [8.63, 0.699, 10.621], [6.96, 4.052, 9.79], [9.447, 5.342, 11.508], [5.583, 4.112, 10.701], [1.025, 2.388, 5.632], [9.637, 4.157, 6.38], [4.038, 8.484, 5.841], [7.383, 0.137, 8.256], [5.687, 0.768, 6.447], [3.592, 4.531, 12.382], [3.97, 4.354, 10.818], [10.236, 6.042, 10.253], [10.448, 8.305, 8.922], [4.536, 0.988, 9.618], [8.152, 4.602, 10.761], [1.365, 6.654, 7.57], [8.922, 6.267, 8.001], [8.222, 7.733, 10.102], [2.341, 7.873, 9.843], [2.509, 8.99, 5.947], [9.228, 9.196, 12.132], [2.26, 10.498, 5.422], [3.105, 3.096, 10.356], [4.19, 7.248, 8.218], [8.236, 1.189, 9.124], [9.948, 6.637, 5.654], [6.011, 10.142, 7.588], [7.526, 5.428, 5.96], [3.756, 7.091, 9.746], [5.747, 3.474, 6.362], [4.833, 7.524, 10.821], [4.978, 2.168, 6.902], [8.815, 6.584, 12.389], [10.478, 4.525, 12.419], [4.911, 2.234, 8.545], [9.001, 5.64, 6.509], [6.799, 8.424, 12.167], [5.216, 6.1, 6.322], [1.629, 1.094, 7.846], [2.23, 1.898, 10.998], [0.963, 3.523, 8.009], [6.638, 9.613, 16.498], [9.449, 7.078, 9.278], [5.415, 7.592, 12.353], [5.933, 1.167, 12.415], [8.258, 7.952, 11.724], [3.444, 5.526, 9.893], [6.401, 10.358, 17.99], [1.974, 2.042, 12.583], [6.573, 4.87, 8.415], [2.074, 9.091, 7.5], [4.359, 8.378, 13.24], [5.637, 1.053, 10.82], [9.592, 1.142, 13.243], [3.126, 0.674, 10.396], [8.759, 0.239, 12.165], [6.244, 4.941, 6.808], [4.938, 7.596, 6.85], [1.471, 7.997, 8.495], [6.199, 8.6, 7.122], [1.042, 6.544, 5.971], [1.518, 5.007, 5.687], [0.704, 3.779, 6.407], [0.593, 2.864, 16.938], [2.431, 6.669, 18.903], [6.324, 6.471, 21.996], [9.824, 3.948, 21.806], [4.184, 1.138, 18.335], [8.073, 5.356, 22.288], [8.069, 9.235, 23.741], [9.553, 9.918, 18.039], [6.324, 3.946, 21.804], [8.081, 5.088, 20.073], [2.823, 6.47, 21.997], [1.04, 9.712, 19.925], [4.573, 5.356, 22.288], [1.072, 0.108, 22.273], [8.076, 6.796, 23.808], [2.259, 1.724, 18.006], [9.822, 1.227, 21.988], [3.141, 9.773, 18.226], [1.101, 8.609, 16.959], [5.114, 1.761, 16.725], [4.602, 5.268, 20.218], [4.571, 9.236, 23.745], [4.573, 6.795, 23.811], [0.984, 4.669, 20.181], [6.32, 9.199, 21.792], [4.571, 3.982, 23.757], [9.823, 6.473, 21.986], [4.571, 1.54, 23.802], [9.823, 9.202, 21.79], [6.324, 7.945, 23.378], [6.227, 4.121, 19.635], [4.76, 0.247, 20.122], [2.823, 9.196, 21.791], [9.542, 8.794, 19.756], [9.649, 3.777, 19.667], [1.8, 6.67, 15.463], [7.641, 2.648, 19.183], [1.072, 5.356, 22.286], [9.823, 7.944, 23.373], [1.074, 3.982, 23.758], [1.072, 1.539, 23.804], [4.458, 3.177, 18.839], [2.823, 7.945, 23.379], [2.822, 1.223, 21.986], [6.356, 5.004, 17.849], [5.262, 3.716, 16.534], [9.823, 2.689, 23.386], [6.322, 2.688, 23.384], [1.041, 2.981, 15.04], [1.19, 10.437, 17.958], [8.072, 3.982, 23.76], [10.185, 7.17, 18.871], [2.821, 3.946, 21.803], [4.8, 7.99, 19.758], [5.876, 6.203, 12.952], [4.571, 0.107, 22.272], [1.068, 6.795, 23.808], [6.322, 1.223, 21.99], [8.407, 1.194, 17.984], [2.818, 4.677, 19.38], [8.072, 1.54, 23.806], [2.951, 8.432, 19.718], [5.352, 9.566, 15.626], [10.206, 1.961, 18.811], [1.972, 4.447, 17.547], [1.071, 9.234, 23.744], [0.893, 6.365, 17.261], [8.072, 0.11, 22.273], [9.618, 6.753, 16.362], [7.399, 8.205, 16.732], [6.31, 9.249, 19.743], [2.823, 2.689, 23.382], [4.05, 4.23, 15.144], [4.713, 0.714, 13.331], [0.512, 0.808, 16.297], [2.694, 9.837, 14.833], [1.705, 8.416, 15.213], [1.753, 4.15, 13.477], [4.334, 9.773, 14.24], [9.954, 4.588, 17.875], [1.062, 0.739, 14.209], [7.28, 0.331, 12.89], [7.835, 0.148, 15.959], [7.734, 7.858, 19.481], [7.91, 1.974, 14.615], [8.184, 6.375, 17.916], [8.982, 2.413, 16.519], [9.467, 8.839, 16.025], [6.73, 3.673, 15.262], [0.28, 9.147, 14.443], [8.092, 10.396, 20.162], [5.454, 4.346, 13.527]]}, "structure_after_r2SCAN": {"cell_angstrom": [10.5, 10.5, 29.0], "elements": "O O Si O Si O O O O O Si Si O O O O O O O Si O O Si O O O O O Si O O O O Si O Si O Si O O Si O O O Si O O O Si O Si Si Si Si Si O O O O O O O O O Si Si Si Si O Si O Si Hf O O O Hf Hf O O O O O O Hf Hf O O O O O O O O O O O O O O O Hf Hf O O Hf Hf O O Hf Hf O O O Hf O O Hf Hf Hf O Hf O O O O O Hf O O Hf Hf O Hf O O O O Hf Hf O O Hf Hf O O O O Al Lu Al O Lu O O O Lu Lu O Lu O O O Lu", "tags": "00010011011110000011101100110101000001010110010010111111110011111000000011221221212122212111122122222211211112222122112211212112221121111212111211111111111111111111", "positions_angstrom": [[3.497, 2.172, 6.287], [4.709, 10.22, 8.614], [0.591, 2.062, 8.649], [7.409, 2.574, 9.325], [2.102, 1.363, 6.297], [1.678, 7.81, 5.189], [0.808, 1.97, 10.238], [6.457, 2.564, 12.776], [9.574, 1.588, 8.305], [8.612, 0.677, 10.607], [6.949, 4.046, 9.785], [9.42, 5.332, 11.508], [5.565, 4.162, 10.714], [1.025, 2.388, 5.632], [9.637, 4.157, 6.38], [4.038, 8.484, 5.841], [7.383, 0.137, 8.256], [5.687, 0.768, 6.447], [3.485, 4.612, 12.238], [3.928, 4.322, 10.707], [10.211, 6.056, 10.274], [10.448, 8.305, 8.922], [4.462, 0.987, 9.592], [8.141, 4.569, 10.767], [1.365, 6.654, 7.57], [8.922, 6.267, 8.001], [8.174, 7.704, 10.05], [2.331, 7.786, 9.845], [2.509, 8.99, 5.947], [9.098, 9.136, 12.093], [2.26, 10.498, 5.422], [3.242, 2.92, 10.386], [4.19, 7.248, 8.218], [8.236, 1.189, 9.124], [9.948, 6.637, 5.654], [6.011, 10.142, 7.588], [7.526, 5.428, 5.96], [3.698, 6.935, 9.69], [5.747, 3.474, 6.362], [4.766, 7.137, 10.843], [4.978, 2.168, 6.902], [8.7, 6.544, 12.364], [10.45, 4.547, 12.443], [4.911, 2.234, 8.545], [9.001, 5.64, 6.509], [6.664, 8.331, 12.071], [5.216, 6.1, 6.322], [1.629, 1.094, 7.846], [2.225, 1.818, 11.006], [0.963, 3.523, 8.009], [6.383, 9.526, 16.346], [9.446, 7.08, 9.269], [5.29, 7.508, 12.344], [5.84, 1.125, 12.358], [8.143, 7.893, 11.663], [3.356, 5.354, 9.65], [6.111, 10.277, 17.83], [1.954, 1.996, 12.584], [6.573, 4.87, 8.415], [2.074, 9.091, 7.5], [4.171, 8.406, 13.023], [5.573, 1.013, 10.781], [9.453, 1.095, 13.194], [3.059, 0.566, 10.372], [8.641, 0.172, 12.124], [6.244, 4.941, 6.808], [4.938, 7.596, 6.85], [1.471, 7.997, 8.495], [6.199, 8.6, 7.122], [1.042, 6.544, 5.971], [1.518, 5.007, 5.687], [0.704, 3.779, 6.407], [0.333, 2.778, 16.804], [2.141, 6.576, 18.745], [6.021, 6.329, 21.825], [9.521, 3.806, 21.635], [3.886, 1.048, 18.178], [7.771, 5.214, 22.117], [7.766, 9.093, 23.571], [9.293, 9.825, 17.886], [6.021, 3.805, 21.633], [7.782, 4.991, 19.906], [2.52, 6.329, 21.826], [0.752, 9.591, 19.782], [4.27, 5.215, 22.117], [0.769, -0.034, 22.103], [7.774, 6.654, 23.637], [1.963, 1.641, 17.922], [9.52, 1.086, 21.817], [2.858, 9.682, 18.062], [0.851, 8.511, 16.791], [4.697, 1.658, 16.52], [4.303, 5.158, 20.054], [4.268, 9.094, 23.575], [4.27, 6.654, 23.64], [0.687, 4.582, 20.015], [6.018, 9.057, 21.621], [4.268, 3.84, 23.586], [9.52, 6.332, 21.815], [4.268, 1.398, 23.632], [9.521, 9.06, 21.619], [6.021, 7.804, 23.207], [5.937, 4.04, 19.444], [4.456, 0.114, 19.968], [2.52, 9.055, 21.621], [9.25, 8.683, 19.578], [9.353, 3.7, 19.492], [1.569, 6.578, 15.276], [7.318, 2.553, 19.012], [0.769, 5.214, 22.116], [9.521, 7.802, 23.202], [0.771, 3.84, 23.588], [0.77, 1.398, 23.634], [4.186, 3.073, 18.664], [2.52, 7.803, 23.208], [2.519, 1.081, 21.815], [6.059, 4.916, 17.666], [4.919, 3.608, 16.365], [9.52, 2.548, 23.215], [6.02, 2.547, 23.213], [0.829, 2.934, 14.942], [0.912, 10.345, 17.818], [7.769, 3.84, 23.589], [9.895, 7.08, 18.676], [2.518, 3.805, 21.632], [4.505, 7.881, 19.602], [5.74, 6.255, 13.208], [4.268, -0.035, 22.101], [0.765, 6.653, 23.637], [6.02, 1.082, 21.819], [8.132, 1.098, 17.869], [2.521, 4.587, 19.212], [7.77, 1.398, 23.635], [2.665, 8.34, 19.538], [5.093, 9.426, 15.493], [9.903, 1.874, 18.703], [1.727, 4.365, 17.382], [0.769, 9.093, 23.574], [0.628, 6.289, 17.073], [7.77, -0.032, 22.102], [9.363, 6.675, 16.167], [7.153, 8.126, 16.589], [6.012, 9.138, 19.565], [2.52, 2.547, 23.211], [3.77, 4.159, 14.917], [4.622, 0.721, 13.301], [0.263, 0.731, 16.173], [2.494, 9.768, 14.695], [1.49, 8.342, 15.041], [1.75, 4.237, 13.544], [4.132, 9.744, 14.091], [9.702, 4.5, 17.708], [0.908, 0.725, 14.104], [7.156, 0.246, 12.838], [7.577, 0.071, 15.83], [7.442, 7.758, 19.299], [7.757, 1.91, 14.511], [7.894, 6.294, 17.701], [8.739, 2.33, 16.421], [9.229, 8.776, 15.837], [6.439, 3.529, 15.187], [0.08, 9.1, 14.306], [7.793, 10.284, 19.996], [5.334, 4.31, 13.372]]}, "run_times": ["melt and quench of 2 cells with the learned potential PET-MAD, 64 runs (164 atoms): 2,341 to 5,345 s each on 4 vCPUs (AMD EPYC, Intel Xeon).", "r²SCAN relaxation, 128 runs (164 atoms): 129 to 1,800 s each on 16 vCPUs (AMD EPYC, Intel Xeon).", "HSE06 single point, 4 runs (164 atoms): 453 to 1,175 s each on 16 vCPUs (AMD EPYC, Intel Xeon)."]}